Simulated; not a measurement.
{"formula": "CeAuIn", "space_group": "P-62m", "property": "surface energy and work function", "of": {"face": "(0 0 0 1)", "terminations": ["Au2In3, with Ce3Au at 2.14 Å beneath it as cut", "Ce3Au, with Au2In3 at 2.13 Å beneath it as cut"]}, "method": {"name": "r²SCAN on a slab", "program": "dft"}, "notes": ["The cut breaks 17.2 Ce–In (3.38 to 3.53 Å), 11.5 Ce–Au (3.17 Å) and 5.7 Au–In (2.87 Å) bonds per nm², for the two new faces together.", "The slab's two sides differ, so its energy and stress are their means, and any pair of numbers is in the order of the terminations.", "The slab is bare and stoichiometric. A learned potential (PET-OMat) chose its cut and starting positions, from which r²SCAN relaxed it, with its middle held.", "The values leave out spin–orbit coupling.", "The remaining notes are on the crystal's structure and ground state.", "r²SCAN leaves the 4f electron of trivalent Ce at the Fermi level, which can make an insulator a metal. A partly filled 4f shell has several states in r²SCAN, and a calculation can end in one that is up to 0.1 eV per atom above the lowest.", "r²SCAN can give a metal moments that are too large, or that the real one lacks, and can choose the wrong order."], "caution": "Some of these results are doubtful; see the notes after them.", "values": {"mean_surface_energy_J_per_m2": null, "work_function_eV": null}, "structure": {"cell": {"a": 7.766, "c": 4.269}, "sites": [["Ce", "3f", 0.4146, 0, 0], ["Au", "1a", 0, 0, 0], ["Au", "2d", "1/3", "2/3", 0.5], ["In", "3g", 0.7523, 0, 0.5]], "relaxed_in": "r²SCAN", "starting_structure": "a measured one from the Crystallography Open Database", "slab": {"atoms": 27, "thickness_A": 12.8, "surface_cell": {"a": 7.77, "b": 7.77, "gamma": 120.0}}}, "ground_state": {"method": "r²SCAN", "program": "dft", "energy_above_hull_meV_per_atom": 0, "magnetic_order": "ferromagnetic", "kind_of_order_is_decided_in_this_method": false}, "notes_on_the_results": {"notes": ["The slab, or the cell that it's set against, may not have kept the crystal's state of spins and orbitals. So its figures are unreliable, and none is given as a value.", "The remaining notes are on the crystal's structure and ground state.", "One compound that might be among its lowest competing phases, Ce₂Au₃In₅ (space group Pnma, with 80 atoms in its primitive cell), went uncalculated, so the energy above the hull may be too low.", "The magnetic order is undecided, since the lowest states are too close to rank with confidence.", "The magnetic order is in doubt, since the runs that ranked the orders may have filled the orbitals differently."], "on_the_method": {"known_error": "None applies, since it gives no value."}}, "run_times": {"this_property": ["The learned potential PET-OMat, first guess at the structure, which DFT may not use (9 atoms): 8 s on 4 vCPUs (AMD EPYC).", "The learned potential PET-OMat, screening and relaxations of candidate slabs, 3 runs (at most 96 atoms): from 33 s (1 face) to 3.5 min (11 faces) on 16 vCPUs, summing to 4.7 min.", "r²SCAN relaxation in a fixed cell, with its SCF unconverged, 5 runs (spin-polarised, cell with vacuum): from 7.1 min (27 atoms, 25 k-points) to 88 min (36 atoms, 25 k-points) on 16 vCPUs, summing to 3.4 h.", "r²SCAN relaxation in a fixed cell, with its SCF unconverged, 2 runs (72 atoms, 15 k-points, spin-polarised, cell with vacuum): 2.7 to 3.7 h each on 32 vCPUs (AMD EPYC).", "r²SCAN relaxation in a fixed cell (36 atoms, 25 k-points, spin-polarised, cell with vacuum, 6 steps): 3.8 h on 32 vCPUs (AMD EPYC).", "r²SCAN relaxation in a fixed cell, 2 runs (spin-polarised, cell with vacuum, 4 steps): 49 min (18 atoms, 45 k-points) and 55 min (27 atoms, 25 k-points) on 16 vCPUs (AMD EPYC).", "r²SCAN single point, with its SCF unconverged, 3 runs (spin-polarised): from 16 min (18 atoms, 91 k-points, cell with vacuum) to 1.7 h (36 atoms, 49 k-points, cell with vacuum) on 16 vCPUs (AMD EPYC), summing to 2.3 h.", "r²SCAN single point, 3 runs (spin-polarised): from 24 min (9 atoms, 1,127 k-points) to 3.4 h (36 atoms, 49 k-points, cell with vacuum) on 32 vCPUs, summing to 4.3 h.", "r²SCAN single point, 3 runs (spin-polarised): from 2.4 min (9 atoms, 784 k-points) to 71 min (27 atoms, 49 k-points, cell with vacuum) on 16 vCPUs (AMD EPYC), summing to 85 min.", "r²SCAN relaxation in a fixed cell, out of memory, 2 runs (spin-polarised, cell with vacuum): 4 s (72 atoms, 15 k-points) and 4 s (36 atoms, 25 k-points) on 32 vCPUs.", "Together these used 605 vCPU-hours.", "These runs were for 5 cuts of its faces together."]}}